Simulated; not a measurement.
{"formula": "C2H3KS3", "space_group": "P2_1/c", "property": "refractive index and optical absorption", "method": {"name": "r²SCAN+rVV10 by independent particles, moved to HSE06's gap, without excitons, local fields, phonons or spin–orbit coupling", "program": "dft", "known_error": "In our tests on 54 crystals with direct gaps over 1.2 eV, it missed the refractive index measured below the gap by 3% on average, while Abbe numbers were about a quarter too high, and absorption near the edge was often only half the measured."}, "notes": ["Local fields would lower the index and the absorption most for light polarised perpendicular to its layers. In our tests on four layered semiconductors, that index less the one within the layers was 0.2 to 0.6 too high, so a large birefringence may be half the real one, and a small one many times too small or of the wrong sign.", "The onsets share the error of HSE06's gap. In our tests on 150 semiconductors to which it gave 1 to 4 eV, HSE06 missed the measured gap by 0.3 eV on average, and was up to about 1 eV too narrow in ionic ones.", "Coordinates of k are in the reciprocal axes of the conventional cell.", "The remaining notes are on the crystal's structure and ground state.", "The gap in r²SCAN+rVV10 is typically 20 to 30% too narrow, by our tests."], "structure": {"cell": {"a": 7.552, "b": 6.519, "c": 12.718, "beta": 91.39}, "sites": [["K", "4e", 0.0022, 0.1793, 0.1181], ["C", "4e", 0.2067, 0.1964, 0.3835], ["C", "4e", 0.4541, 0.5388, 0.1656], ["H", "4e", 0.3879, 0.0315, 0.7319], ["H", "4e", 0.4165, 0.0383, 0.5923], ["H", "4e", 0.4216, 0.7014, 0.1603], ["S", "4e", 0.0189, 0.679, 0.1285], ["S", "4e", 0.3122, 0.0096, 0.3078], ["S", "4e", 0.3205, 0.1297, 0.9548]], "relaxed_in": "r²SCAN+rVV10", "starting_structure": "a measured one from the Crystallography Open Database"}, "values": {"refractive_index_at_long_wavelengths": 1.9, "electronic_permittivity": 3.6, "refractive_index_at_589_nm": 1.98, "refractive_index_at_589_nm_by_polarisation": {"at 9° from c": 1.83, "along b": 1.93, "nearly perpendicular to the bc plane": 2.16}, "birefringence_at_long_wavelengths": 0.27, "birefringence_at_589_nm": 0.33, "abbe_number": 14, "onset_of_direct_absorption_at_1_per_μm_eV": 3.52, "onset_above_band_gap_eV": 0.25, "onset_of_direct_absorption_at_10_per_μm_eV": 3.81, "direct_absorption_at_589_nm_per_μm": 0, "efficiency_of_an_ideal_solar_cell_0.5_μm_thick_by_direct_absorption_percent": 1.3}, "ground_state": {"method": "r²SCAN+rVV10", "program": "dft", "energy_above_hull_meV_per_atom": 99, "magnetic_order": "none"}, "notes_on_the_results": {"notes": ["Every transition is moved up by 0.81 eV, which makes the least direct gap 3.33 eV, as in HSE06. The band gap in HSE06 is 3.28 eV, and without phonons nothing is absorbed between the two.", "The transition across r²SCAN+rVV10's least direct gap, at a point near k = (0.4, 0.4, 0), is forbidden or nearly so: its Kane energy 2|p|²/m is under 0.01 eV. The first transition at that point whose mean Kane energy is 1 eV or more lies 0.75 eV higher.", "Some polarisation reaches 1 per μm at 3.41 eV, and at 3.56 eV all of them do, a spread of 0.15 eV. The first polarisation lies at 39° from a and the last at 24° from c, 77° apart.", "Up to 10 eV, the mean ε₂, smoothed, has peaks of 4.5 at 4.2 eV and 4.1 at 8.8 eV."]}, "run_times": {"this_property": ["HSE06 single point with band energies (36 atoms, 18 k-points, bands at 9 k-points): 42 s on 32 vCPUs (AMD EPYC).", "r²SCAN+rVV10 single point with independent-particle optics, 2 runs (36 atoms, 36 k-points): 21 s (1 k-point for the optics, 61 empty bands) and 4.1 min (125 empty bands) on 16 vCPUs (AMD EPYC).", "Together these used 94 vCPU-minutes."]}}